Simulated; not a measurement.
{"formula": "SrNiGa2", "space_group": "Cmcm", "property": "relaxed structure and formation energy", "method": {"name": "r²SCAN", "program": "dft", "known_error": "On alloys and other crystals with few anions or none in our tests, it missed measured formation enthalpies by 0.05 eV per atom and volumes by 1.5% on average. Its competing phases and elements may have used any of our builds. Put on one zero, their energies agreed within 0.13 meV per atom in nine of ten, but about one magnetic run in fifty ended in another state."}, "notes": ["A learned potential took the relaxation's first steps, and DFT finished it. No distortion of lower symmetry was looked for, except any that an order of spins or orbitals brings, so the crystal may be unstable against one.", "The hull is built from a list of measured and predicted phases of these elements, in the same method. Most of those were relaxed by a learned potential and then loosely by DFT, which in a few left the potential's cell as it was.", "In our tests the cohesive energies of 22 transition metals missed by 0.4 eV per atom on average, and a compound carries its elements' errors in proportion.", "The states at the Fermi level are averaged over about 0.1 eV.", "The formation energy is relative to fcc Sr (ferromagnetic in r²SCAN, unlike the real metal; the moments lower that metal by about 8 meV per Sr atom), ferromagnetic fcc Ni and α-Ga.", "Our list of phases has no other structure of this formula, so none was compared."], "structure": {"cell": {"a": 4.042, "b": 11.245, "c": 7.065}, "sites": [["Sr", "4c", 0, 0.0466, 0.25], ["Ni", "4c", 0, 0.7773, 0.25], ["Ga", "8f", 0, 0.3204, 0.0606]], "relaxed_in": "r²SCAN", "before_relaxation": {"source": "a calculated one from the Alexandria database", "space_group": "Cmcm", "cell": {"a": 4.085, "b": 11.276, "c": 7.144}, "sites": [["Sr", "4c", 0, 0.0485, 0.25], ["Ni", "4c", 0, 0.7769, 0.25], ["Ga", "8f", 0, 0.3241, 0.0604]]}}, "values": {"formation_energy_eV_per_atom": -0.49, "energy_above_hull_meV_per_atom": 22, "cohesive_energy_eV_per_atom": 3.52, "band_gap_eV": 0.0, "states_at_fermi_level_per_eV_per_atom": 0.48, "unenhanced_sommerfeld_coefficient_mJ_per_K2_per_mol_of_atoms": 1.13, "density_g_per_cm3": 5.91, "volume_Å3_per_atom": 20.07, "magnetic_order": "none", "dimensions_of_bonding": 3, "is_polar": false, "nearest_neighbours_Å": {"Ni–Ga": 2.45, "Sr–Ni": 3.03}, "neighbours": {"Sr": "3 Ni (1 at 3.03 and 2 at 3.29 Å), 10 Ga (4 at 3.34, 2 at 3.36 and 4 at 3.51 Å) and 2 Sr at 3.68 Å", "Ni": "6 Ga (2 at 2.45 and 4 at 2.47 Å) and 3 Sr (1 at 3.03 and 2 at 3.29 Å)", "Ga": "3 Ni (1 at 2.45 and 2 at 2.47 Å), 3 Ga (1 at 2.68 and 2 at 2.71 Å) and 5 Sr (2 at 3.34, 1 at 3.36 and 2 at 3.51 Å)"}, "lowest_mixture_of_other_formulas": [{"formula": "SrNi2Ga3", "space_group": "Cmcm", "share_of_atoms": 0.429, "formation_energy_eV_per_atom": -0.506, "structure_is_by_analogy": true}, {"formula": "Sr3Ni3Ga4", "space_group": "R3m", "share_of_atoms": 0.357, "formation_energy_eV_per_atom": -0.466, "structure_is_from": "OQMD"}, {"formula": "SrGa2", "space_group": "P6/mmm", "share_of_atoms": 0.214, "formation_energy_eV_per_atom": -0.602, "structure_is_from": "the Materials Project"}], "energy_above_that_mixture_meV_per_atom": 22}, "notes_on_the_results": {"notes": ["The relaxed crystal is itself among the listed phases, one built by analogy with a form of CaNiGa₂.", "No lower state came from starting with parallel or opposed spins."]}, "run_times": {"relaxation_and_ground_state": ["The learned potential PET-OMat, first guess at the structure, which DFT may not use (8 atoms): 10 s on 4 vCPUs (AMD EPYC).", "r²SCAN single point, 8 runs (8 atoms): from 10 s (240 k-points, light settings) to 27 s (240 k-points, spin-polarised, light settings) on 4 vCPUs (AMD EPYC), summing to 2.2 min.", "r²SCAN single point, 4 runs (16 atoms, spin-polarised, light settings): from 11 s (120 k-points) to 17 s (150 k-points) on 16 vCPUs (AMD EPYC), summing to 55 s.", "r²SCAN relaxation, 2 runs (8 atoms): 11 s (540 k-points, 4 steps) and 13 s (240 k-points, 6 steps) on 16 vCPUs (AMD EPYC).", "r²SCAN single point with band energies (8 atoms, 300 k-points, bands at 244 k-points): 11 s on 16 vCPUs (AMD EPYC).", "Together these used 34 vCPU-minutes."]}}